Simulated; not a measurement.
{"formula": "Sr2MgWO6", "space_group": "P2_1/c", "property": "spin–orbit splittings at the band edges", "method": {"name": "r²SCAN with spin–orbit coupling", "program": "dft", "known_error": "In our tests on 11 semiconductors with no atom heavier than tellurium, r²SCAN's split-off energies were typically 5% under the measured ones (in Carrier and Wei, arXiv:cond-mat/0403409), while its gaps are usually too narrow, and its spin splittings have had only one test against measurement (Sakano et al., arXiv:1205.3005)."}, "notes": ["The bands, and so the gap, were made self-consistent with spin–orbit coupling, with no atom moved.", "The crystal has an inversion, which with time reversal keeps every level twofold, so no band's spins are split.", "Coordinates of k are in the reciprocal axes of the conventional cell.", "The remaining notes are on the crystal's structure and ground state.", "In a wide-gap oxide of Ti, V, Nb, Ta, Mo or W, the gap in r²SCAN is typically 0 to 15% below the measured edge of absorption, by our tests."], "values": {"r²SCAN_gap_without_the_coupling_eV": 3.47, "r²SCAN_gap_with_the_coupling_eV": 3.43, "valence_top_at": "near k = (0, 0, 0.33)", "conduction_bottom_at": "Γ", "valence_spin_splitting_meV": 0, "valence_spin_splitting_coefficient_α_eV_Å": 0, "conduction_spin_splitting_meV": 0, "conduction_spin_splitting_coefficient_α_eV_Å": 0}, "measured": ["Measured on Sr2MgWO6 (I4/m): optical gap 3.6 eV (at room temperature, from the onset of optical absorption).", "Measured on Sr2MgWO6 (phase not stated): optical gap 3.6 eV (absorption onset, approximate)."], "structure": {"cell": {"a": 5.612, "b": 5.587, "c": 9.68, "beta": 125.38}, "sites": [["Sr", "4e", 0.2519, 0.0081, 0.7498], ["Mg", "2a", 0, 0, 0], ["W", "2d", 0.5, 0, 0.5], ["O", "4e", 0.2122, 0.003, 0.2593], ["O", "4e", 0.2718, 0.7292, 0.0242], ["O", "4e", 0.2966, 0.246, 0.0244]], "relaxed_in": "r²SCAN", "starting_structure": "a calculated one from the Alexandria database"}, "ground_state": {"method": "r²SCAN", "program": "dft", "energy_above_hull_meV_per_atom": 0, "magnetic_order": "none"}, "notes_on_the_results": {"notes": ["Without the coupling, neither edge is a threefold level that lies clear of the other bands, so no split-off energy is given."]}, "run_times": {"this_property": ["r²SCAN+SOC single point with band energies (20 atoms, 36 k-points, with a search for the band edges over many further k-points): 13 s on 16 vCPUs (AMD EPYC)."]}}